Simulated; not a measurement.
{"formula": "Mn3GeN", "space_group": "Cmcm", "property": "orbital make-up of the electronic states", "method": {"name": "r²SCAN, with Löwdin's projections of the states", "program": "our DFT code", "known_error": "In our tests on 61 crystals, our DFT code and VASP agreed within 0.05 eV on a centre and 1 point on a share nine times in ten, but another choice of orbitals often changes a share by 10 to 60% of itself, and typically moves a centre by 0.1 eV, or by 0.3 for an early metal's d and 0.7 for a metal's p."}, "notes": ["Our DFT code projects the states on free atoms' orbitals, made orthogonal by Löwdin's method, and our own script averages over energy, so counts and shares are approximate.", "A shell's centre is the mean energy of the middle 80% of its filled states, over all its element's atoms, and its marks are the means around their 10% and 90% points. Its count includes its share of the bonds, so a formally empty shell has one too.", "What a shell has below the lowest energy that is counted, as in the 2s bands of N, O and F, is left out, so its count can be short.", "Energies are from the Fermi level, and states are counted down to −12 eV, or −17 for Ge 4s. A shell may have gaps between its marks, so its centre is a mean and needn't be a level. Weight in a distant band can pull a mark far out, and the centre too.", "Densities of states are of both spins, and are converged to about 5%, except beside narrow peaks and in dips. Those at the Fermi level are averaged over about 0.1 eV, so beside a steep edge they take in its tail.", "The rest of the states lies in shells that aren't named, such as most elements' outer s, or in no orbital, as between the atoms. Most metals' empty p shells aren't projected on, so their neighbours' counts and shares take in part of that weight.", "The remaining notes are on the crystal's structure and ground state.", "r²SCAN can give a metal moments that are too large, or that the real one lacks, and can choose the wrong order.", "r²SCAN's large moments on Mn made several metals' volumes over 5% too large in our tests."], "values": {"filled_shells": {"Mn 3d": {"electrons_per_atom": 5.5, "centre_eV": -3.22, "lower_mark_eV": -5.6, "upper_mark_eV": -1.2}, "Ge 4s": {"electrons_per_atom": 1.6, "centre_eV": -9.42, "lower_mark_eV": -11.1, "upper_mark_eV": -4.0}, "Ge 4p": {"electrons_per_atom": 3.4, "centre_eV": -3.66, "lower_mark_eV": -6.6, "upper_mark_eV": -1.0}, "N 2p": {"electrons_per_atom": 4.4, "centre_eV": -5.27, "lower_mark_eV": -7.0, "upper_mark_eV": -1.7}}, "states_at_the_fermi_level_per_eV_per_atom": 0.35, "mean_states_per_eV_per_atom_in_ranges_from_the_fermi_level": {"−1.5 to 0 eV": 0.44, "−0.3 to 0 eV": 0.4, "0 to 0.3 eV": 0.43, "0 to 1.5 eV": 0.51}, "shares_at_the_fermi_level_percent": {"Mn 3d": 71, "Ge 4p": 12, "N 2p": 5, "Ge 4s": 1, "the rest": 11}, "states_at_the_fermi_level_per_eV_per_atom_of_its_element": {"Mn 3d": 0.42, "Ge 4s": 0.02, "Ge 4p": 0.21, "N 2p": 0.081}}, "structure": {"cell": {"a": 3.076, "b": 10.969, "c": 7.631}, "sites": [["Mn", "4c", 0, 0.0367, 0.25], ["Mn", "8f", 0, 0.37, 0.0492], ["Ge", "4c", 0, 0.7376, 0.25], ["N", "4a", 0, 0, 0]], "relaxed_in": "r²SCAN", "starting_structure": "a calculated one from the Open Quantum Materials Database"}, "ground_state": {"method": "r²SCAN", "program": "our DFT code", "energy_above_hull_meV_per_atom": 0, "magnetic_order": "antiferromagnetic"}, "notes_on_the_results": {"notes": ["Within 1.5 eV of the Fermi level the density of states, per eV and atom and averaged over about 0.1 eV, is highest (0.92) at the upper end of that range. Within 1.5 eV of the Fermi level it is lowest (0.24) at +0.50 eV."]}, "run_times": {"this_property": ["Our DFT code, r²SCAN single point with density of states (20 atoms, 240 k-points, 1,134-point k-mesh for the density of states, spin-polarised): 2.0 min on 16 vCPUs (Intel Xeon)."]}}